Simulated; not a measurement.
{"formula": "Zr2Cu", "space_group": "C2/m", "property": "plasma frequency and Fermi velocity", "method": {"name": "r²SCAN", "program": "The DFT code and BoltzTraP2 26.3.1", "known_error": "In our tests on 28 metals, its plasma frequencies missed the measured ones by 13% in the median and were mostly too high, most of all in the magnets Fe and FeSn, at 1.7 and 2.6 times the measured."}, "notes": ["BoltzTraP2 interpolated the bands from 1320 irreducible k-points. The sums over the Fermi surface are at 300 K, without spin–orbit coupling. The plasma frequency is Drude's, unscreened. All electrons are taken to have one mean free path λ, which isn't calculated. Correlations that make electrons heavier are left out.", "The remaining notes are on the crystal's structure and ground state.", "A real form can lie above another if it is made at high pressure or temperature. DFT can also misrank two forms, as r²SCAN puts rutile above anatase, and hcp Co above bcc."], "values": {"plasma_frequency_eV": 2.97, "rms_fermi_velocity_1e5_m_per_s": 2.66, "resistivity_times_mean_free_path_1e-16_ohm_m2": 16.0, "lowest_plasma_frequency_eV": 2.31, "highest_plasma_frequency_eV": 3.42, "resistivity_times_mean_free_path_along_best_axis_1e-16_ohm_m2": 12.0, "resistivity_times_mean_free_path_along_worst_axis_1e-16_ohm_m2": 24.7}, "structure": {"cell": {"a": 10.624, "b": 3.263, "c": 8.146, "beta": 124.12}, "sites": [["Zr", "4i", 0.0744, 0, 0.3406], ["Zr", "4i", 0.3404, 0, 0.9394], ["Cu", "4i", 0.3662, 0, 0.3498]], "relaxed_in": "r²SCAN", "starting_structure": "a calculated one from the Materials Project"}, "ground_state": {"method": "r²SCAN", "program": "dft", "energy_above_hull_meV_per_atom": 45, "magnetic_order": "none"}, "notes_on_the_results": {"notes": ["The plasma frequency is 3.42 eV at 10° from a, 3.07 along b and 2.31 at 10° from the normal to the ab plane, with a root mean square of 2.97. On their own k-mesh, these sums have 0.93 states per eV and atom at the Fermi level.", "The resistivity times λ is 12.0 × 10⁻¹⁶ Ω m² at 8° from a, 15.7 along b and 24.7 at 8° from the normal to the ab plane, with a harmonic mean of 16.0.", "The remaining notes are on the crystal's structure and ground state.", "The crystal lies 45 meV per atom above another structure of this formula, a measured one (COD 1524981) in space group I4/mmm."]}, "run_times": {"this_property": ["r²SCAN single point with band energies (6 atoms, 400 k-points, bands at 184 k-points): 20 s on 4 vCPUs (AMD EPYC).", "r²SCAN single point with band energies, 4 runs (6 atoms, 400 k-points): from 10 s (bands at 320 k-points) to 17 s (bands at 1,320 k-points) on 16 vCPUs (AMD EPYC), summing to 52 s.", "BoltzTraP2, band interpolation and Boltzmann transport, 3 runs (6 atoms, 6 bands): from 3 s (184 irreducible k-points) to 8 s (1,320 irreducible k-points) on 4 vCPUs (AMD EPYC), summing to 15 s.", "Together these used 16 vCPU-minutes."]}}